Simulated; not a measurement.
{"formula": "CaCu4Sb2", "space_group": "R-3m", "property": "Bader charges", "method": {"name": "r²SCAN, with Bader's analysis of the density", "program": "our DFT code", "known_error": "In our tests on over 100 crystals, our DFT code's and VASP's mean charges of an element differed by 0.01 e in the median, and by about 0.3 e at most, in perchlorates, where our DFT code's match a calculation with all the electrons."}, "notes": ["Sites are numbered by element in the order of the structure's list, and are given only where an element's atoms differ by 0.05 e or more.", "A Bader charge is not an oxidation state: in a salt it's usually smaller, and in an alloy it also counts how the atoms share the space.", "Our own script averages the atoms' charges, and gives any maximum of the density on a bond between two like atoms of a non-metal or metalloid to those atoms.", "Electrons between the atoms, as in an electride, count as an atom's unless the density has a maximum there.", "The values leave out spin–orbit coupling."], "caution": "The crystal's structure or ground state is in some doubt; see the notes after the results.", "structure": {"cell": {"a": 4.305, "c": 23.971}, "sites": [["Ca", "3a", 0, 0, 0], ["Cu", "6c", 0, 0, 0.1416], ["Cu", "6c", 0, 0, 0.4463], ["Sb", "6c", 0, 0, 0.2515]], "relaxed_in": "r²SCAN", "starting_structure": "a calculated one from the Alexandria database"}, "values": {"mean_charges_e": {"Ca": 1.38, "Cu": 0.01, "Sb": -0.72}, "charges_of_unlike_sites_e": {"Cu1": 0.09, "Cu2": -0.06}, "mean_basin_volumes_Å3": {"Ca": 14.5, "Cu": 13.5, "Sb": 29.8}}, "ground_state": {"method": "r²SCAN", "program": "our DFT code", "energy_above_hull_meV_per_atom": 58, "magnetic_order": "none"}, "notes_on_the_results": {"notes": ["The remaining notes are on the crystal's structure and ground state.", "Learned potentials relaxed some other structures of this formula and put them higher, and DFT didn't calculate them, so one may still be lower."]}, "run_times": {"this_property": ["Our DFT code, r²SCAN single point with Bader charges (7 atoms, 864 k-points): 27 s on 4 vCPUs (AMD EPYC)."]}}